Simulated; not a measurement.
{"formula": "V5Fe4Zn", "space_group": "P4/mmm", "property": "altermagnetism and spin splitting", "method": {"name": "r²SCAN", "program": "dft", "known_error": "Its classing of a given order agreed with a second analysis for all 137 antiferromagnets in our tests, so it is as sure as the calculated order and structure."}, "notes": ["The remaining notes are on the crystal's structure and ground state.", "r²SCAN puts the magnetic metals Cr, Fe and Co too low in energy beside many of their compounds, so one that has been made can seem unstable, most of all where that element is among its competing phases.", "r²SCAN can give a metal moments that are too large, or that the real one lacks, and can choose the wrong order.", "r²SCAN's large moments on V made several metals' volumes over 5% too large in our tests."], "values": {"is_altermagnet": false, "largest_spin_moment_within_a_sphere_μB": 2.59}, "structure": {"cell": {"a": 2.975, "c": 14.88}, "sites": [["V", "1a", 0, 0, 0], ["V", "2g", 0, 0, 0.1968], ["V", "2g", 0, 0, 0.3898], ["Fe", "2h", 0.5, 0.5, 0.1003], ["Fe", "2h", 0.5, 0.5, 0.3004], ["Zn", "1d", 0.5, 0.5, 0.5]], "relaxed_in": "r²SCAN", "starting_structure": "a calculated one from the Alexandria database"}, "ground_state": {"method": "r²SCAN", "program": "dft", "energy_above_hull_meV_per_atom": 68, "magnetic_order": "antiferromagnetic"}, "notes_on_the_results": {"notes": ["In the calculated order, spins are opposed in all of the Fe2–V3 pairs at 2.49 Å and in all of the Fe1–V2 pairs at 2.55 Å. An element's sites are numbered as they come in the structure. The real crystal's pattern can be another.", "It isn't an altermagnet, since a translation takes one spin's atoms to the other's, which makes the two spins' bands the same at every k-point. None of the orders that were searched is one."]}}